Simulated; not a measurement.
{"formula": "SnS2", "space_group": "P6_3mc", "property": "point defect", "of": {"defect": "interstitial H"}, "method": {"name": "HSE06 supercell at one k-point, with the atoms held where r²SCAN+rVV10 left them after a search in PBEsol, and corrected for its size", "program": "VASP 6.6.1, with our DFT code for the band gap and the permittivities, and pydefect 0.10.1 for the correction", "known_error": "This sort of defect wasn't checked systematically, but donors' levels deeper than 0.1 eV were 0.3 eV from measured ones on average, and anion vacancies' 0.5 eV."}, "notes": ["Charges from +1 to −1 were calculated, in a supercell of 54 atoms whose images lie 11.0 Å apart. There, at one mean-value k-point, away from Γ, VASP relaxed 13 defect structures with PBEsol, and then, with r²SCAN+rVV10, the best at each charge that the defect held. A relaxation stops, often at its first step in the second functional, once it is predicted to gain under 4 meV more in the first or 8 meV in the second, and that gain is counted. One that runs out of steps may have up to 50 meV left. The size correction (after Kumagai and Oba) uses a static permittivity of 5.5 to 16.8 by axis.", "VASP then ran HSE06 on four of the defect's structures and on the perfect cell, with the atoms held. Those are the states that were stable in r²SCAN or might become so, and the hybrid hasn't tested any other charge. The valence-band top is the perfect cell's highest level, moved by r²SCAN's step from its k-point to the true top, and the gap of 2.2 eV is HSE06's by our DFT code. These values leave out spin–orbit coupling, which hardly changes the ground state's gap.", "Only its likeliest places were calculated, so a lower one may have been missed. Only the nearest neighbours are listed, so longer bonds may be left out.", "A shallow level's depth isn't the hybrid's own, since the model takes its mass and permittivity from the study in r²SCAN.", "The remaining notes are on the crystal's structure and ground state.", "The gap in r²SCAN+rVV10 is typically 20 to 30% too narrow, by our tests."], "structure": {"cell": {"a": 3.661, "c": 11.943}, "sites": [["Sn", "2b", "1/3", "2/3", 0], ["S", "2a", 0, 0, 0.1227], ["S", "2b", "1/3", "2/3", 0.3774]], "relaxed_in": "r²SCAN+rVV10", "starting_structure": "a calculated one from the Materials Project"}, "values": {"host_band_gap_eV": 2.15, "stable_charges": [1, 0], "further_charges_may_be_stable": true, "transition_levels": [{"charges": "+1/0", "above_valence_band_eV": 2.11, "below_conduction_band_eV": 0.04, "kind": "shallow donor"}]}, "ground_state": {"method": "r²SCAN+rVV10", "program": "our DFT code", "energy_above_hull_meV_per_atom": 0, "magnetic_order": "none"}, "notes_on_the_results": {"notes": ["As the Fermi level rises through the gap, the defect's charge goes from +1 to 0. (+1/0) is shallow: no deeper state of its electron was found, and a hydrogen-like model with a calculated band mass of 0.4 free-electron masses binds it by roughly 0.041 eV. No negative state was found to be stable in the gap (but no starting structure put a second electron into the first one's distortion).", "Counting from the valence-band top, the study from r²SCAN+rVV10's energies, in the same gap, has (+1/0) at 1.91 eV. That study's energy at a charge of 0 isn't plain r²SCAN's, whose self-interaction tends to spread a carrier. The trapped electron's energy is taken from its orbital, as calculated in the same structure without that carrier. Not all of that study's levels are settled.", "At a charge of +1, it has 1 S at 1.38 Å."]}, "run_times": {"this_property": ["Our DFT code, r²SCAN single point, 2 runs (6 atoms): 9 s (98 k-points) and 13 s (400 k-points) on 4 vCPUs (Intel Xeon).", "Our DFT code, r²SCAN single point with band energies, 4 runs (6 atoms): from 7 s (192 k-points, bands at 4 k-points) to 19 s (98 k-points, bands at 64 k-points) on 4 vCPUs, summing to 45 s.", "Our DFT code, HSE06 single point with band energies (6 atoms, 98 k-points, bands at 4 k-points): 38 s on 16 vCPUs (AMD EPYC).", "Our DFT code, r²SCAN DFPT Γ-point phonons, permittivity and Born charges with their ground state (6 atoms, 192 k-points, further k-points of its own for the field's response): 18 s on 16 vCPUs (AMD EPYC).", "pydefect, finite-size charge corrections, 22 runs: 2 to 4 s each on 4 vCPUs (AMD EPYC), summing to 61 s.", "Its runs, timed or not, include those on the perfect crystal, and the semilocal search for the defect's structures."]}}